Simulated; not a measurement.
{"formula": "Sc4PdPt2Au", "space_group": "R-3m", "property": "Bader charges", "method": {"name": "r²SCAN, with Bader's analysis of the density", "program": "our DFT code", "known_error": "In our tests on over 100 crystals, our DFT code's and VASP's mean charges of an element differed by 0.01 e in the median, and by about 0.3 e at most, in perchlorates, where our DFT code's match a calculation with all the electrons."}, "notes": ["A Bader charge is not an oxidation state: in a salt it's usually smaller, and in an alloy it also counts how the atoms share the space.", "Our own script averages the atoms' charges, and gives any maximum of the density on a bond between two like atoms of a non-metal or metalloid to those atoms.", "Electrons between the atoms, as in an electride, count as an atom's unless the density has a maximum there.", "The values leave out spin–orbit coupling."], "values": {"mean_charges_e": {"Sc": 1.66, "Pd": -1.29, "Pt": -1.92, "Au": -1.51}, "mean_basin_volumes_Å3": {"Sc": 10.5, "Pd": 22.8, "Pt": 27.3, "Au": 25.9}}, "structure": {"cell": {"a": 4.676, "c": 23.009}, "sites": [["Sc", "6c", 0, 0, 0.1235], ["Sc", "6c", 0, 0, 0.3741], ["Pd", "3a", 0, 0, 0], ["Pt", "6c", 0, 0, 0.2529], ["Au", "3b", 0, 0, 0.5]], "relaxed_in": "r²SCAN", "starting_structure": "a calculated one from the Alexandria database"}, "ground_state": {"method": "r²SCAN", "program": "our DFT code", "energy_above_hull_meV_per_atom": 8, "magnetic_order": "none"}, "run_times": {"this_property": ["Our DFT code, r²SCAN single point with Bader charges (8 atoms, 784 k-points): 20 s on 4 vCPUs (AMD EPYC)."]}}